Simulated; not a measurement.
{"formula": "TlSr3NiO6", "space_group": "C2/c", "property": "a calculation that gave no result", "of": {"calculation": "magnetocrystalline anisotropy", "settings": {"functional": "r2SCAN", "self-consistent": false}}, "method": {"name": "magnetocrystalline anisotropy, for the crystal as relaxed in r²SCAN+U (U = 2.4 eV on Ni)", "program": "dft"}, "notes": ["The remaining notes are on the crystal's structure and ground state.", "In our tests on oxides, the gap in r²SCAN with a U missed measured ones by 0.5 eV on average, and was about as often too wide as too narrow.", "r²SCAN+U can choose the wrong magnetic order, or give one to a crystal that really has none."], "caution": "The crystal's structure or ground state is in some doubt; see the notes after the results.", "structure": {"cell": {"a": 9.212, "b": 9.59, "c": 6.923, "beta": 90.88}, "sites": [["Tl", "4e", 0, 0.7441, 0.25], ["Sr", "4e", 0, 0.1185, 0.25], ["Sr", "8f", 0.185, 0.4332, 0.3799], ["Ni", "4c", 0.25, 0.25, 0], ["O", "8f", 0.073, 0.348, 0.0546], ["O", "8f", 0.1315, 0.0901, 0.9203], ["O", "8f", 0.2271, 0.3224, 0.7059]], "relaxed_in": "r²SCAN+U (U = 2.4 eV on Ni)", "starting_structure": "a guess, made by putting other elements into another crystal's structure, and relaxing or resizing it with learned potentials"}, "ground_state": {"method": "r²SCAN+U", "program": "dft", "energy_above_hull_meV_per_atom": 0, "magnetic_order": "ferromagnetic", "kind_of_order_is_decided_in_this_method": false}, "notes_on_the_results": {"notes": ["The anisotropy is not settled, since second variation couldn't be solved, and self-consistent runs alone aren't made for an order of so low a symmetry. The finest k-mesh has 48 points, with a smearing of 0.05 eV.", "The remaining notes are on the crystal's structure and ground state.", "The magnetic order is undecided, since the lowest states are too close to rank with confidence.", "The gap depends on the order: in r²SCAN+U and on the same k-points, another state, with opposed spins and no net moment, has a gap that is 0.08 eV wider."]}, "run_times": {"this_calculation": ["r²SCAN single point with force-theorem magnetic anisotropy, stopped by an error (22 atoms, 48 k-points, spin-polarised): 76 s on 16 vCPUs (Intel Xeon).", "r²SCAN single point (22 atoms, 48 k-points, spin-polarised): 30 s on 16 vCPUs (Intel Xeon).", "pymatgen, Ewald sums of magnetic dipoles: 1 s on 4 vCPUs (AMD EPYC).", "Together these used 28 vCPU-minutes."]}}